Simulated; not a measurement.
{"formula": "LuIrSn", "space_group": "P-62m", "property": "Bader charges", "method": {"name": "r²SCAN, with Bader's analysis of the density", "program": "our DFT code", "known_error": "In our tests on over 100 crystals, our DFT code's and VASP's mean charges of an element differed by 0.01 e in the median, and by about 0.3 e at most, in perchlorates, where our DFT code's match a calculation with all the electrons."}, "notes": ["Sites are numbered by element in the order of the structure's list, and are given only where an element's atoms differ by 0.05 e or more.", "A Bader charge is not an oxidation state: in a salt it's usually smaller, and in an alloy it also counts how the atoms share the space.", "Our own script averages the atoms' charges, and gives any maximum of the density on a bond between two like atoms of a non-metal or metalloid to those atoms.", "Electrons between the atoms, as in an electride, count as an atom's unless the density has a maximum there.", "The values leave out spin–orbit coupling."], "caution": "The crystal's structure or ground state is in some doubt; see the notes after the results.", "structure": {"cell": {"a": 7.453, "c": 3.782}, "sites": [["Lu", "3f", 0.4023, 0, 0], ["Ir", "1a", 0, 0, 0], ["Ir", "2d", "1/3", "2/3", 0.5], ["Sn", "3g", 0.7354, 0, 0.5]], "relaxed_in": "r²SCAN", "starting_structure": "a calculated one from the Materials Project"}, "values": {"mean_charges_e": {"Lu": 1.67, "Ir": -1.81, "Sn": 0.13}, "charges_of_unlike_sites_e": {"Ir1": -1.64, "Ir2": -1.89}, "mean_basin_volumes_Å3": {"Lu": 14.2, "Ir": 25.8, "Sn": 20.6}}, "ground_state": {"method": "r²SCAN", "program": "our DFT code", "energy_above_hull_meV_per_atom": 0, "magnetic_order": "none"}, "notes_on_the_results": {"notes": ["The remaining notes are on the crystal's structure and ground state.", "Learned potentials relaxed some other structures of this formula and put them higher, and DFT didn't calculate them, so one may still be lower."]}, "run_times": {"this_property": ["Our DFT code, r²SCAN single point with Bader charges (9 atoms, 637 k-points): 48 s on 4 vCPUs (AMD EPYC)."]}}